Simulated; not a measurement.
{"formula": "Sr2Ir3O8", "space_group": "C2/m", "property": "pair of antisites", "of": {"defect": "Ir and Sr on each other's sites", "charge": 0}, "method": {"name": "r²SCAN supercell, relaxed in a fixed cell", "program": "dft", "known_error": "It wasn't checked against measurement; in our tests larger cells changed it by up to 0.52 eV, and may change it by more where the two atoms aren't neighbours or leave their sites."}, "notes": ["Those differ slightly, which adds to the error of any difference between the runs, and can by itself fail a check.", "Only the neutral defect was calculated, though in a crystal with a gap a charged one may cost less.", "An element's sites are numbered in the order in which the structure lists them.", "The values leave out spin–orbit coupling.", "The remaining notes are on the crystal's structure and ground state.", "The ground state's two gaps alone don't show whether spin–orbit coupling has inverted the bands.", "The magnetic orders were compared without spin–orbit coupling, which is strong on Ir, and can change which is lowest.", "r²SCAN can choose the wrong magnetic order, or give one to a crystal that really has none."], "caution": "The crystal's structure or ground state is in some doubt; see the notes after the results.", "values": {"energy_to_exchange_two_nearby_atoms_eV": null}, "structure": {"cell": {"a": 11.358, "b": 6.361, "c": 5.391, "beta": 110.76}, "sites": [["Sr", "4i", 0.2801, 0, 0.8325], ["Ir", "2a", 0, 0, 0], ["Ir", "4h", 0, 0.2546, 0.5], ["O", "4i", 0.0918, 0, 0.4088], ["O", "4i", 0.4013, 0, 0.5409], ["O", "8j", 0.097, 0.2189, 0.8868]], "relaxed_in": "r²SCAN", "starting_structure": "a calculated one from the Alexandria database"}, "ground_state": {"method": "r²SCAN", "program": "dft", "energy_above_hull_meV_per_atom": 27, "magnetic_order": "antiferromagnetic"}, "notes_on_the_results": {"notes": ["Its energy isn't settled. It changes the moments of atoms over 5.0 Å away by up to 0.6 μB, so the supercell has left the crystal's magnetic state. In a supercell of 78 atoms that repeats every 10.7 Å, the calculation gave 3.68 eV for the exchange of Ir1–Sr (3.60 Å). The cell's net moment changed by 0.08 μB. A lone swap's energy in this crystal may be very different, so nothing here counts as a value. A learned potential (PET-OMat) gave DFT its first guess.", "The remaining notes are on the crystal's structure and ground state.", "In its magnetic order, a distortion strains the crystal by up to 0.9% and shifts atoms by up to 0.04 Å, which is averaged out in the structure that is given.", "Without a U, the gap in r²SCAN of a compound with moments on an open d shell can be several times too narrow."]}, "run_times": {"this_property": ["The learned potential PET-OMat, relaxations of a supercell with an antisite pair (78 atoms, 8 defect positions): 72 s on 16 vCPUs (Intel Xeon).", "r²SCAN relaxation in a fixed cell, 6 runs (78 atoms, 12 k-points, spin-polarised): from 1.9 min (6 steps) to 4.2 min (9 steps) on 16 vCPUs (AMD EPYC), summing to 16 min.", "r²SCAN single point, 18 runs (78 atoms, spin-polarised): from 64 s (12 k-points) to 4.8 min (48 k-points) on 16 vCPUs (AMD EPYC), summing to 32 min.", "r²SCAN single point, 3 runs (78 atoms, 12 k-points, spin-polarised): 4.5 to 7.1 min each on 16 vCPUs (AMD EPYC), summing to 16 min.", "r²SCAN single point (78 atoms, 12 k-points, spin-polarised): 14 min on 32 vCPUs (AMD EPYC).", "r²SCAN relaxation in a fixed cell, 2 runs (78 atoms, 12 k-points, spin-polarised): 25 min (9 steps) and 26 min (10 steps) on 16 vCPUs (AMD EPYC).", "r²SCAN single point, with its SCF unconverged (78 atoms, 12 k-points, spin-polarised): 19 min on 16 vCPUs (AMD EPYC).", "r²SCAN single point, 2 runs (26 atoms, spin-polarised): 58 s (36 k-points) and 84 s (144 k-points) on 4 vCPUs (AMD EPYC 9R45).", "Together these used 44 vCPU-hours.", "Its runs, timed or not, include those on the perfect crystal."]}}